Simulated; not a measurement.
{"formula": "Rb3Li2GaF9", "space_group": "P-3m1", "property": "orbital make-up of the electronic states", "method": {"name": "r²SCAN, with Löwdin's projections of the states", "program": "our DFT code", "known_error": "In our tests on 61 crystals, our DFT code and VASP agreed within 0.05 eV on a centre and 1 point on a share nine times in ten, but another choice of orbitals often changes a share by 10 to 60% of itself, and typically moves a centre by 0.1 eV, or by 0.3 for an early metal's d and 0.7 for a metal's p."}, "notes": ["Our DFT code projects the states on free atoms' orbitals, made orthogonal by Löwdin's method, and our own script averages over energy, so counts and shares are approximate.", "A shell's centre is the mean energy of the middle 80% of its filled states, over all its element's atoms, and its marks are the means around their 10% and 90% points. Its count includes its share of the bonds, so a formally empty shell has one too.", "What a shell has below the lowest energy that is counted, as in the 2s bands of N, O and F, is left out, so its count can be short.", "Energies are from the Fermi level, and states are counted down to −12 eV, or −17 for Rb 4p and Ga 4s. A shell may have gaps between its marks, so its centre is a mean and needn't be a level. Weight in a distant band can pull a mark far out, and the centre too.", "Densities of states are of both spins, and are converged to about 5%, except beside narrow peaks and in dips. Those at the Fermi level are averaged over about 0.1 eV, so beside a steep edge they take in its tail.", "The empty d shell of Rb isn't projected on, though those of Ca, Sr and Ba are. So the other atoms' figures take in part of that weight, and can read up to about a fifth higher than they would beside one of those three.", "The rest of the states lies in shells that aren't named, such as most elements' outer s, or in no orbital, as between the atoms. Most metals' empty p shells aren't projected on, so their neighbours' counts and shares take in part of that weight.", "These states are calculated without spin–orbit coupling, which would split Rb 4p.", "The remaining notes are on the crystal's structure and ground state.", "r²SCAN can give a metal moments that are too large, or that the real one lacks, and can choose the wrong order."], "caution": "The crystal's structure or ground state is in some doubt; see the notes after the results.", "values": {"filled_shells": {"Rb 4p": {"electrons_per_atom": 5.9, "centre_eV": -6.41, "lower_mark_eV": -6.6, "upper_mark_eV": -5.5}, "Ga 4s": {"electrons_per_atom": 0.4, "centre_eV": -4.82, "lower_mark_eV": -4.9, "upper_mark_eV": -4.7}, "Ga 4p": {"electrons_per_atom": 0.6, "centre_eV": -3.03, "lower_mark_eV": -5.6, "upper_mark_eV": -2.0}, "F 2p": {"electrons_per_atom": 5.7, "centre_eV": -1.3, "lower_mark_eV": -3.2, "upper_mark_eV": -0.5}}, "states_at_the_fermi_level_per_eV_per_atom": 0.23, "mean_states_per_eV_per_atom_in_ranges_from_the_fermi_level": {"−1.5 to 0 eV": 1.58, "−0.3 to 0 eV": 0.14, "0 to 0.3 eV": 0.22, "0 to 1.5 eV": 0.044}, "shares_at_the_fermi_level_percent": {"F 2p": 99, "the rest": 1}, "states_at_the_fermi_level_per_eV_per_atom_of_its_element": {"Ga 4s": 0.0, "Ga 4p": 0.0, "F 2p": 0.38}}, "structure": {"cell": {"a": 5.705, "c": 7.209}, "sites": [["Rb", "1a", 0, 0, 0], ["Rb", "2d", "1/3", "2/3", 0.3263], ["Li", "2d", "1/3", "2/3", 0.812], ["Ga", "1b", 0, 0, 0.5], ["F", "3e", 0.5, 0, 0], ["F", "6i", 0.1577, 0.8423, 0.6528]], "relaxed_in": "r²SCAN", "starting_structure": "a calculated one from the Alexandria database"}, "ground_state": {"method": "r²SCAN", "program": "our DFT code", "energy_above_hull_meV_per_atom": 44, "magnetic_order": "ferromagnetic", "kind_of_order_is_decided_in_this_method": false}, "notes_on_the_results": {"notes": ["Within 1.5 eV of the Fermi level the density of states, per eV and atom and averaged over about 0.1 eV, is highest (2.55) at −1.05 eV. It stays above half of that from −1.53 to −0.38 eV, which reaches beyond those 1.5 eV. Within 1.5 eV of the Fermi level it is lowest (0.000) at the upper end of that range.", "The remaining notes are on the crystal's structure and ground state.", "The magnetic order is undecided, since the lowest states are too close to rank with confidence.", "The ground state's Fermi level lies about 0.2 eV below a gap of about 7.4 eV, with 1 hole between them for every 15 atoms. The crystal's carriers and moments are those of holes in its anions' p bands. A functional without exact exchange spreads such holes too far, and so can a hybrid on the same symmetric structure. A real crystal would probably trap them, on single anions or in bonds between two, and not be a magnetic metal."]}, "run_times": {"this_property": ["Our DFT code, r²SCAN single point with density of states (15 atoms, 245 k-points, 1,521-point k-mesh for the density of states, spin-polarised): 39 s on 16 vCPUs (Intel Xeon)."]}}